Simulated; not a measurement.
{"formula": "Ba2CuZnO4", "space_group": "P4/mmm", "property": "relaxed structure and formation energy", "method": {"name": "r²SCAN", "program": "dft", "known_error": "On oxides and halides in our tests, it missed measured formation enthalpies by 0.07 eV per atom and volumes by 1% on average. Its competing phases and elements may have used any of our builds. Put on one zero, their energies agreed within 0.13 meV per atom in nine of ten, but about one magnetic run in fifty ended in another state."}, "notes": ["A learned potential took the relaxation's first steps, and DFT finished it. No distortion of lower symmetry was looked for, except any that an order of spins or orbitals brings, so the crystal may be unstable against one.", "The hull is built from a list of measured and predicted phases of these elements, in the same method. Most of those were relaxed by a learned potential and then loosely by DFT, which in a few left the potential's cell as it was.", "In our tests the cohesive energies of 22 transition metals missed by 0.4 eV per atom on average, and a compound carries its elements' errors in proportion.", "A label such as O1 counts that element's sites, in the structure's order.", "The formation energy is relative to bcc Ba, fcc Cu, hcp Zn and O₂ molecules.", "Our list of phases has no other structure of this formula, so none was compared.", "Its gap is called direct or indirect in the zone of the magnetic cell, which is twice as large as the crystal's primitive cell and folds its bands.", "r²SCAN can choose the wrong magnetic order, or give one to a crystal that really has none."], "caution": "Some of these results are doubtful; see the notes after them.", "values": {"formation_energy_eV_per_atom": -1.982, "energy_above_hull_meV_per_atom": 81, "cohesive_energy_eV_per_atom": 4.58, "band_gap_eV": 0.38, "gap_is_direct": false, "least_direct_gap_eV": 1.27, "density_g_per_cm3": 5.55, "volume_Å3_per_atom": 17.48, "magnetic_order": "antiferromagnetic", "kind_of_order_is_decided_in_this_method": true, "net_moment_μB_per_formula_unit": 0.0, "dimensions_of_bonding": 3, "is_polar": false, "nearest_neighbours_Å": {"Zn–O": 1.75, "Cu–O": 1.94, "Ba–O": 2.71}, "neighbours": {"Ba": "8 O (4 at 2.71 and 4 at 2.92 Å)", "Cu": "4 O at 1.94 Å [CuO₄ square]", "Zn": "2 O at 1.75 Å (180° apart)", "O1": "2 Cu at 1.94 Å (180° apart) and 4 Ba at 2.71 Å", "O2": "1 Zn at 1.75 Å and 4 Ba at 2.92 Å"}, "shortest_distances_of_other_pairs_Å": {"Ba–Cu": 3.33, "Ba–Ba": 3.78, "Cu–Cu": 3.88, "Zn–Zn": 3.88, "Ba–Zn": 3.88}, "lowest_mixture_of_other_formulas": [{"formula": "BaCuO2", "space_group": "Cmcm", "share_of_atoms": 0.5, "formation_energy_eV_per_atom": -1.864, "structure_is_from": "the Materials Project"}, {"formula": "BaZnO2", "space_group": "P3_121", "share_of_atoms": 0.5, "formation_energy_eV_per_atom": -2.263, "structure_is_from": "the Materials Project"}], "energy_above_that_mixture_meV_per_atom": 81}, "structure": {"cell": {"a": 3.884, "c": 9.271}, "sites": [["Ba", "2g", 0, 0, 0.2036], ["Cu", "1c", 0.5, 0.5, 0], ["Zn", "1d", 0.5, 0.5, 0.5], ["O", "2f", 0, 0.5, 0], ["O", "2h", 0.5, 0.5, 0.3117]], "relaxed_in": "r²SCAN", "before_relaxation": {"source": "a calculated one from the Alexandria database", "space_group": "P4/mmm", "cell": {"a": 3.928, "c": 9.444}, "sites": [["Ba", "2g", 0, 0, 0.2034], ["Cu", "1c", 0.5, 0.5, 0], ["Zn", "1d", 0.5, 0.5, 0.5], ["O", "2f", 0, 0.5, 0], ["O", "2h", 0.5, 0.5, 0.3119]]}}, "notes_on_the_results": {"notes": ["Through its 8 O, Ba shares faces with 5 Ba, edges with 4 Cu, and corners with 8 Ba. Through its 4 O, Cu shares edges with 8 Ba, and corners with 4 Cu (Cu–O–Cu 180°). That count leaves out Zn.", "Without a U, the gap in r²SCAN of a compound with moments on an open d shell can be several times too narrow."]}, "run_times": {"relaxation_and_ground_state": ["The learned potential PET-MAD, first guess at the structure, which DFT may not use (8 atoms): 17 s on 4 vCPUs (AMD EPYC).", "r²SCAN single point, 18 runs: from 8 s (8 atoms, 196 k-points, light settings) to 37 s (8 atoms, 648 k-points, spin-polarised) on 4 vCPUs (AMD EPYC), summing to 5.6 min.", "r²SCAN single point, 2 runs (16 atoms, spin-polarised, light settings): 9 s (128 k-points) and 11 s (108 k-points) on 16 vCPUs (AMD EPYC).", "r²SCAN relaxation, 6 runs (spin-polarised, 5 steps): from 10 s to 14 s (both of those: 8 atoms, 256 k-points) on 16 vCPUs (AMD EPYC), summing to 70 s.", "r²SCAN single point with band energies, 3 runs (16 atoms, 147 k-points, spin-polarised): from 12 s (bands at 15 k-points) to 20 s (bands at 60 k-points) on 16 vCPUs (AMD EPYC), summing to 45 s.", "Together these used 60 vCPU-minutes."]}}